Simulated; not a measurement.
{"formula": "K2CdO2", "space_group": "Pbcn", "property": "point defect", "of": {"defect": "Cl on O's site"}, "method": {"name": "HSE06 supercell at one k-point, with the atoms held where r²SCAN left them after a search in PBEsol, and corrected for its size", "program": "VASP 6.6.1, with our DFT code for the band gap and the permittivities, and pydefect 0.10.1 for the correction"}, "notes": ["Charges from +1 to −1 were calculated, in a supercell of 80 atoms whose images lie 12.3 Å apart. There, at one mean-value k-point, away from Γ, VASP relaxed eleven defect structures with PBEsol, and then, with r²SCAN, the best at each charge that the defect held. A relaxation stops, often at its first step in the second functional, once it is predicted to gain under 4 meV more in the first or 8 meV in the second, and that gain is counted. One that runs out of steps may have up to 50 meV left. The size correction (after Kumagai and Oba) uses a static permittivity of 8.4 to 11.5 by axis.", "Only the nearest neighbours are listed, so longer bonds may be left out.", "The remaining notes are on the crystal's structure and ground state.", "The gap of an oxide of Zn, Cd, In or tetravalent Sn in r²SCAN is often half the real one."], "caution": "Some of these results are doubtful; see the notes after them.", "values": {"host_band_gap_eV": 2.73, "stable_charges": [1, 0], "transition_levels": [{"charges": "+1/0", "above_valence_band_eV": 2.67, "below_conduction_band_eV": 0.06, "kind": "shallow donor"}]}, "structure": {"cell": {"a": 9.974, "b": 6.173, "c": 6.196}, "sites": [["K", "8d", 0.1554, 0.102, 0.1087], ["Cd", "4c", 0, 0.5388, 0.25], ["O", "8d", 0.0992, 0.3003, 0.4794]], "relaxed_in": "r²SCAN", "starting_structure": "a measured one from the Crystallography Open Database"}, "ground_state": {"method": "r²SCAN", "program": "our DFT code", "energy_above_hull_meV_per_atom": 0, "magnetic_order": "none"}, "notes_on_the_results": {"notes": ["VASP then ran HSE06 on three of the defect's structures and on the perfect cell, with the atoms held. Those are the states that were stable in r²SCAN or might become so, and the hybrid hasn't tested any other charge. The valence-band top is the perfect cell's highest level, moved by r²SCAN's step from its k-point to the true top, and the gap of 2.7 eV is HSE06's by our DFT code.", "As the Fermi level rises through the gap, the defect's charge goes from +1 to 0. (+1/0) is shallow: no deeper state of its electron was found, and a hydrogen-like model with a calculated band mass of 0.41 free-electron masses binds it by roughly 0.058 eV. No negative state was found to be stable in the gap (though the crossing (+1/−1) lies only 0.37 eV inside the conduction band).", "Counting from the valence-band top, the study from r²SCAN's energies, in the same gap, has (+1/0) shallow, about 0.058 eV from the conduction-band bottom by a hydrogen-like model.", "At a charge of +1, it has 2 Cd at 2.65 to 2.82 Å and 4 K at 2.90 to 3.21 Å, where O had 2 Cd at 2.19 to 2.27 Å and 4 K at 2.65 to 2.87 Å.", "In HSE06 some of the charge is in a band at a charge of 0, so that state is left out.", "At a charge of −1 the extra electrons spread widely from each of the search's usual starting structures that settled in PBEsol, whose conduction band lies too low. So four distorted starting structures were relaxed again at a k-point where that band lies 0.61 eV higher. The lowest structure that kept those electrons localised was relaxed in r²SCAN at the usual k-point, and kept them there too.", "These further numbers aren't settled. A state at a charge of 0 isn't counted, since some of the charge is in a band. If it is counted, then by HSE06's own states, at +1, 0 and −1, (+1/0) lies 0.11 eV inside the conduction band. The energy of so spread an electron depends on the cell. At its one k-point, the perfect crystal's lowest empty level lies 0.41 eV above the conduction-band bottom, and the electron gains up to 0.09 eV by exchange with itself.", "A shallow level's depth isn't the hybrid's own, since the model takes its mass and permittivity from the study in r²SCAN. HSE06 often makes so wide a gap too narrow, by a few tenths of an eV or, in the widest, by over 2 eV, so levels may lie further from one edge or both than is given, and one just inside the true gap may be missed.", "The remaining notes are on the crystal's structure and ground state.", "Learned potentials relaxed some other structures of this formula and put them higher, and DFT didn't calculate them, so one may still be lower."], "on_the_method": {"known_error": "Twenty donors' levels were 0.13 eV from measured ones on average, but the eight deeper than 0.1 eV were 0.3 off and the worst 1.2."}}, "run_times": {"this_property": ["Our DFT code, r²SCAN single point (20 atoms, 24 k-points): 21 s on 4 vCPUs (Intel Xeon).", "Our DFT code, HSE06 single point (20 atoms, 24 k-points): 69 s on 16 vCPUs (AMD EPYC).", "Our DFT code, r²SCAN single point with band energies (20 atoms, 75 k-points, bands at 4 k-points): 37 s on 4 vCPUs (Intel Xeon).", "Our DFT code, r²SCAN DFPT Γ-point phonons, permittivity and Born charges with their ground state (20 atoms, 36 k-points, further k-points of its own for the field's response): 97 s on 16 vCPUs (AMD EPYC).", "pydefect, finite-size charge corrections, 13 runs: 2 s each on 4 vCPUs (AMD EPYC), summing to 26 s.", "Its runs, timed or not, include those on the perfect crystal, and the semilocal search for the defect's structures."]}}